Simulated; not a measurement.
{"formula": "KSc2F7", "space_group": "Cmmm", "property": "point defect", "of": {"defect": "O on F's site", "site": ["F", "4i", 0, 0.2968, 0]}, "method": {"name": "r²SCAN supercell at one k-point, searched from several starting structures in PBEsol, corrected for its size, and set against HSE06's band edges", "program": "VASP 6.6.1, with our DFT code for the band edges and the permittivity, and pydefect 0.10.1 for the correction", "known_error": "Twenty-four acceptors' levels were 0.26 eV from measured ones on average, and mostly too deep; formation energies were 0.5 eV off for Schottky and Frenkel pairs, nearly all in halides, and a like calculation of neutral oxygen vacancies was 0.8 eV off."}, "notes": ["Each charge's spin was chosen at a k-point that splits degenerate levels, and in PBEsol unless another came close there, so a higher one may be the true one. Only the nearest neighbours are listed, so longer bonds may be left out.", "The remaining notes are on the crystal's structure and ground state.", "The gap of a halide in r²SCAN is typically 25 to 35% too narrow, by our tests."], "caution": "Some of these results are doubtful; see the notes after them.", "values": {"stable_charges": null, "transition_levels": null, "formation_energy_with_fermi_level_at_valence_band_top_eV": null, "formation_energy_with_fermi_level_in_mid_gap_eV": null}, "structure": {"cell": {"a": 6.525, "b": 10.59, "c": 4.043}, "sites": [["K", "2a", 0, 0, 0], ["Sc", "4j", 0, 0.3068, 0.5], ["F", "2c", 0.5, 0, 0.5], ["F", "4i", 0, 0.2968, 0], ["F", "8q", 0.1893, 0.1444, 0.5]], "relaxed_in": "r²SCAN", "starting_structure": "a calculated one from the Materials Project"}, "ground_state": {"method": "r²SCAN", "program": "our DFT code", "energy_above_hull_meV_per_atom": 0, "magnetic_order": "none"}, "notes_on_the_results": {"notes": ["Charges from +3 to −1 were calculated, in a supercell of 60 atoms whose images lie 10.2 Å apart. There, at one mean-value k-point, away from Γ, VASP relaxed 21 defect structures with PBEsol, and then, with r²SCAN, the best at each charge that the defect held. A relaxation stops, often at its first step in the second functional, once it is predicted to gain under 4 meV more in the first or 8 meV in the second, and that gain is counted. One that runs out of steps may have up to 50 meV left. The size correction (after Kumagai and Oba) uses a static permittivity of 7.5 to 11.6 by axis. Of three sites it is on the one that is lowest at a charge of −1, by 0.52 and 0.52 eV in PBEsol. Its other charges were started only there, and on another site its levels may differ.", "The band edges are HSE06's, by our DFT code, 8.3 eV apart. Aligned by the mean electrostatic potential, HSE06's valence-band top lies 1.03 eV below r²SCAN's, and its conduction-band bottom 0.73 eV above r²SCAN's, whose gap is 6.58 eV with the supercell's settings. Unless it is said below, a deep level stays put while those edges move, so its depth changes by that edge's shift.", "The defect's levels aren't settled, since at a charge of +3 and +2 a run didn't finish or didn't settle.", "The study goes on without counting those runs of the defect, so none of the numbers below is settled. That leaves no calculated state at a charge of +3, though one there may be stable. It may lie far lower, so any formation energy below may be far too high, and any charge beyond those that were calculated is a guess. As the Fermi level rises through the gap, the defect's charge goes from +2 to +1, then 0, then −1. (+2/+1) lies 0.88 eV above the valence-band top and 7.46 eV below the conduction-band bottom. (+1/0) lies 1.87 eV above the valence-band top and 6.47 eV below the conduction-band bottom. (0/−1) lies 3.45 eV above the valence-band top and 4.89 eV below the conduction-band bottom. A missing state could only deepen the acceptor level.", "At a charge of −1, it has 2 Sc at 1.90 Å, where F had 2 Sc at 2.02 Å. At a charge of 0, with one unpaired electron and 87% of the atoms' spin on one O, it has 2 Sc at 2.08 Å, where F had 2 Sc at 2.02 Å. At a charge of +1, with two unpaired electrons and 82% of the atoms' spin on one O, it has 2 F at 2.09 to 2.43 Å and 1 Sc at 2.39 Å, where F had 2 Sc at 2.02 Å (of which 1 Sc is now 2.56 Å away), and lies 1.6 Å off the site, and one F atom has moved 2.6 Å towards the defect's site. At a charge of +2, with one unpaired electron and 66% of the atoms' spin on one O, it has 1 F at 1.36 Å, where F had 2 Sc at 2.02 Å (of which 2 Sc are now 2.31 to 2.36 Å away), and lies 0.4 Å off the site, and one F atom has moved 1.9 Å off its site.", "Formation energy, not settled: 1.13 eV with the Fermi level in mid-gap (−0.89 eV at the valence-band top and −3.04 eV at the conduction-band bottom), under the conditions of growth that favour the defect most, with chemical potentials, counted from the elements at 0 K, of −1.10 eV for O and −3.05 eV for F, in equilibrium with O₂ gas at 1000 K and 1 bar, solid K₂ScF₅ (structure by analogy) and solid ScOF from the Materials Project. Where the energy is below zero, the defect would form until it had moved the Fermi level.", "At a charge of 0 the defect can capture an electron from the conduction-band bottom, which frees 4.89 eV. Its luminescence isn't settled, since its levels aren't, so these numbers are only for information. The atoms then move, by 4.8 amu^½ Å in mass-weighted distance, and give 2.03 eV to phonons, so the emission peaks at 2.85 eV. Of that relaxation, 0.71 eV is the correction for the cell's size, mostly for the ions' polarisation beyond it. The motion and its forces are only those within the cell. By the forces that set off that motion, the phonons' mean energy is 51 meV, and so the Huang–Rhys factor is 40. That makes the band 0.76 eV wide at half its height in the cold, and 0.87 eV at 300 K. The two states' parabolas cross 1.0 eV up, which is the classical barrier to capture without light. Any error in HSE06's gap passes into these energies.", "At a charge of +3 and +2 at least one starting structure didn't settle, or rearranged the whole cell, and is left out. The spin isn't settled, since with no unpaired electrons the charge of +1 lies only about 0.03 eV higher than with two."]}, "run_times": {"this_property": ["Our DFT code, r²SCAN single point (10 atoms, 72 k-points): 8 s on 4 vCPUs (Intel Xeon).", "Our DFT code, HSE06 single point with band energies (10 atoms, 45 k-points, bands at 3 k-points): 15 s on 16 vCPUs (Intel Xeon).", "Our DFT code, r²SCAN single point with band energies (10 atoms, 175 k-points, bands at 4 k-points): 14 s on 4 vCPUs (Intel Xeon).", "Our DFT code, r²SCAN DFPT Γ-point phonons, permittivity and Born charges with their ground state (10 atoms, 72 k-points, further k-points of its own for the field's response): 17 s on 16 vCPUs (AMD EPYC).", "pydefect, finite-size charge corrections, 23 runs: 2 to 4 s each on 4 vCPUs, summing to 56 s.", "Its runs, timed or not, include those on the perfect crystal, and any on an element, but not those behind its hull of competing phases."]}}